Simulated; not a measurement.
{"formula": "KYVCl6", "space_group": "P-31c", "property": "effective masses", "method": {"name": "r²SCAN+U+rVV10 without spin–orbit coupling or phonons, as the bare bands' conductivity masses, averaged over each edge's carriers at 300 K", "program": "The DFT code and BoltzTraP2 26.3.1"}, "notes": ["A carrier's mass is the harmonic mean over directions.", "The distance to the next band is the least at one k-point, among the states within 0.1 eV of the edge.", "A density-of-states mass is that of one band with both spins which would hold as many carriers.", "The moments are held in their order, which a real crystal may have lost at 300 K. Another order, even of nearly the same energy, can halve or double a heavy mass.", "These masses can depend strongly on the U, and with the same U two codes differed by a quarter in one of our tests. Real carriers in such a crystal may hop as small polarons, which are left out.", "Coordinates of k are in the reciprocal axes of the conventional cell.", "The remaining notes are on the crystal's structure and ground state.", "In our tests on five chlorides and bromides, the gap in r²SCAN with a U was up to 1.5 eV too narrow.", "r²SCAN+U+rVV10 can choose the wrong magnetic order, or give one to a crystal that really has none."], "caution": "Some of these results are doubtful; see the notes after them.", "values": {"electron_mass_mₑ": 5.7, "electron_masses_by_direction_mₑ": {"in the ab plane": 4.2, "along c": 21}, "electron_density_of_states_mass_mₑ": 11, "effective_density_of_conduction_states_at_300_K_per_cm3": 8.6e+20, "conduction_bottom_at": "M", "distance_to_the_next_conduction_band_of_its_spin_eV": 0.0, "distance_to_the_conduction_bottom_of_the_other_spin_eV": 0.02, "hole_mass_mₑ": 45, "hole_masses_by_direction_mₑ": {"in the ab plane": 44, "along c": 48}, "hole_density_of_states_mass_mₑ": 22, "effective_density_of_valence_states_at_300_K_per_cm3": 2.6e+21, "valence_top_at": "near k = (0.5, 0, 0.33)", "distance_to_the_next_valence_band_of_its_spin_eV": 0.0, "distance_to_the_valence_top_of_the_other_spin_eV": 2.42}, "structure": {"cell": {"a": 6.637, "c": 13.403}, "sites": [["K", "2b", 0, 0, 0], ["Y", "2c", "1/3", "2/3", 0.25], ["V", "2d", "2/3", "1/3", 0.25], ["Cl", "12i", 0.0155, 0.3733, 0.6407]], "relaxed_in": "r²SCAN+U+rVV10 (U = 1 eV on V)", "starting_structure": "a calculated one from the Alexandria database"}, "ground_state": {"method": "r²SCAN+U+rVV10", "program": "dft", "energy_above_hull_meV_per_atom": 27, "magnetic_order": "ferromagnetic", "kind_of_order_is_decided_in_this_method": false}, "notes_on_the_results": {"notes": ["The remaining notes are on the crystal's structure and ground state.", "The magnetic order is undecided, since the lowest states are too close to rank with confidence."], "on_the_method": {"known_error": "We have no test on magnets or on bands as narrow as its electrons' and holes', whose masses depend strongly on the functional and the U, and whose real carriers often hop as small polarons."}}, "run_times": {"this_property": ["r²SCAN+U+rVV10 single point with band energies, 6 runs (18 atoms, 108 k-points, spin-polarised): from 7 s (bands at 1 k-point) to 77 s (bands at 140 k-points) on 16 vCPUs, summing to 4.0 min.", "BoltzTraP2, band interpolation and Boltzmann transport (18 atoms, 20 bands, 260 irreducible k-points): 7 s on 4 vCPUs (AMD EPYC).", "Together these used 64 vCPU-minutes."]}}